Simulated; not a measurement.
{"formula": "WMoTe2Se2", "space_group": "P-6m2", "property": "point defect", "of": {"defect": "Se on Te's site"}, "method": {"name": "r²SCAN+rVV10 supercell at one k-point, searched from several starting structures in PBEsol, corrected for its size, and set against HSE06's band edges", "program": "VASP 6.6.1, with our DFT code for the band edges and the permittivity, and pydefect 0.10.1 for the correction"}, "notes": ["Charges from +2 to −2 were calculated, in a supercell of 54 atoms whose images lie 10.2 Å apart. There, at one mean-value k-point, away from Γ, VASP relaxed 15 defect structures with PBEsol, and then, with r²SCAN+rVV10, the best at each charge that the defect held. A relaxation stops, often at its first step in the second functional, once it is predicted to gain under 4 meV more in the first or 8 meV in the second, and that gain is counted. One that runs out of steps may have up to 50 meV left. The size correction (after Kumagai and Oba) uses a static permittivity of 7.5 to 18.2 by axis.", "An electron that might trap itself beside it wasn't sought. Only the nearest neighbours are listed, so longer bonds may be left out.", "The remaining notes are on the crystal's structure and ground state.", "Without spin–orbit coupling, a narrow gap in r²SCAN+rVV10 of a compound of Sb, Te, Hg or Tl can be too wide as well as too narrow.", "With spin–orbit coupling a gap in r²SCAN+rVV10 is usually too narrow, so it needn't be nearer the real one than the gap without."], "caution": "Some of these results are doubtful; see the notes after them.", "values": {"host_band_gap_eV": 1.06, "stable_charges": [0], "transition_levels": [], "formation_energy_with_fermi_level_at_valence_band_top_eV": {"0": -0.12}, "formation_energy_with_fermi_level_in_mid_gap_eV": -0.12, "growth_for_these_energies": {"favours_the_defect": "most", "chemical_potentials_from_elements_at_0_K_eV": {"Se": -0.92, "Te": -0.24}, "in_equilibrium_with": ["the phases into which the crystal would decompose, in its place", "solid MoTe₂ from the Materials Project", "solid WSe₂ from the Materials Project", "solid W₂MoSe₆ from our own calculations"]}, "opposite_growth": {"chemical_potentials_from_elements_at_0_K_eV": {"Se": -0.75, "Te": 0.0}, "in_equilibrium_with": ["the phases into which the crystal would decompose, in its place", "solid WSe₂ from the Materials Project", "solid WTe₂ from the Materials Project"], "adds_to_formation_energy_eV": 0.07}}, "structure": {"cell": {"a": 3.412, "c": 13.708}, "sites": [["W", "1a", 0, 0, 0], ["Mo", "1d", "1/3", "2/3", 0.5], ["Te", "2g", 0, 0, 0.3655], ["Se", "2h", "1/3", "2/3", 0.1187]], "relaxed_in": "r²SCAN+rVV10", "starting_structure": "a calculated one from the Alexandria database"}, "ground_state": {"method": "r²SCAN+rVV10", "program": "our DFT code", "energy_above_hull_meV_per_atom": 35, "magnetic_order": "none"}, "notes_on_the_results": {"notes": ["Its formation energy is below zero at every Fermi level, so either the crystal takes up this defect in bulk, or a competing phase that would limit it isn't listed.", "Aligned by the mean electrostatic potential, HSE06's valence-band top lies 0.18 eV below r²SCAN+rVV10's, and its conduction-band bottom 0.11 eV above r²SCAN+rVV10's, whose gap is 0.76 eV with the supercell's settings. These values leave out spin–orbit coupling, which narrows the ground state's gap by 0.13 eV. Unless it is said below, a deep level stays put while those edges move, so its depth changes by that edge's shift.", "The defect is neutral at every Fermi level, with no level in the gap.", "At a charge of 0, it has 3 Mo at 2.52 Å, where Te had 3 Mo at 2.70 Å.", "These energies put the crystal 35 meV per atom above its competing phases of other formulas, so it is taken as level with them, which narrows the chemical potentials' range or fixes them."], "on_the_method": {"known_error": "This sort of defect wasn't checked systematically, but donors' levels deeper than 0.1 eV were 0.4 eV from measured ones on average, and anion vacancies' 0.6 eV; formation energies were 0.5 eV off for Schottky and Frenkel pairs, nearly all in halides, and a like calculation of neutral oxygen vacancies was 0.8 eV off."}}, "run_times": {"this_property": ["Our DFT code, r²SCAN single point, 2 runs (6 atoms): 8 s (98 k-points) and 11 s (363 k-points) on 4 vCPUs (AMD EPYC).", "Our DFT code, r²SCAN single point with band energies, 2 runs (6 atoms, 243 k-points): 10 s (bands at 18 k-points) and 21 s (bands at 98 k-points) on 4 vCPUs (AMD EPYC).", "Our DFT code, HSE06 single point with band energies (6 atoms, 128 k-points, bands at 3 k-points): 1.7 min on 16 vCPUs (Intel Xeon).", "Our DFT code, HSE06 single point (6 atoms, 128 k-points): 29 s on 16 vCPUs (AMD EPYC).", "Our DFT code, r²SCAN single point with band energies (6 atoms, 243 k-points, bands at 4 k-points): 10 s on 4 vCPUs (Intel Xeon).", "Our DFT code, r²SCAN DFPT Γ-point phonons, permittivity and Born charges with their ground state (6 atoms, 363 k-points, further k-points of its own for the field's response): 38 s on 16 vCPUs (AMD EPYC).", "pydefect, finite-size charge corrections, 12 runs: 2 to 4 s each on 4 vCPUs (AMD EPYC), summing to 33 s.", "Its runs, timed or not, include those on the perfect crystal, and any on an element, but not those behind its hull of competing phases."]}}